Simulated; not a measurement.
{"formula": "TlAgPSe3", "space_group": "P2_1/c", "property": "Bader charges", "method": {"name": "r²SCAN+rVV10, with Bader's analysis of the density", "program": "our DFT code", "known_error": "In our tests on over 100 crystals, our DFT code's and VASP's mean charges of an element differed by 0.01 e in the median, and by about 0.3 e at most, in perchlorates, where our DFT code's match a calculation with all the electrons."}, "notes": ["Sites are numbered by element in the order of the structure's list, and are given only where an element's atoms differ by 0.05 e or more.", "A Bader charge is not an oxidation state: in a salt it's usually smaller, and in an alloy it also counts how the atoms share the space.", "Our own script averages the atoms' charges, and gives any maximum of the density on a bond between two like atoms of a non-metal or metalloid to those atoms.", "The values leave out spin–orbit coupling.", "The remaining notes are on the crystal's structure and ground state.", "r²SCAN+rVV10 puts Cu's and Ag's filled d levels too high, so such a compound's gap is typically 0.6 to 1.1 eV too narrow, and can close."], "structure": {"cell": {"a": 10.242, "b": 12.56, "c": 9.617, "beta": 96.43}, "sites": [["Tl", "4e", 0.0776, 0.1169, 0.1157], ["Tl", "4e", 0.3235, 0.6765, 0.8879], ["Ag", "4e", 0.2117, 0.5534, 0.291], ["Ag", "4e", 0.3303, 0.183, 0.7618], ["P", "4e", 0.0466, 0.0816, 0.5041], ["P", "4e", 0.4347, 0.0243, 0.0856], ["Se", "4e", 0.0696, 0.1258, 0.7271], ["Se", "4e", 0.1027, 0.6876, 0.1032], ["Se", "4e", 0.2292, 0.0725, 0.4088], ["Se", "4e", 0.2698, 0.5889, 0.5581], ["Se", "4e", 0.3781, 0.193, 0.0408], ["Se", "4e", 0.4535, 0.5055, 0.2073]], "relaxed_in": "r²SCAN+rVV10", "starting_structure": "a calculated one from the Materials Project"}, "values": {"mean_charges_e": {"Tl": 0.59, "Ag": 0.32, "P": 0.41, "Se": -0.44}, "charges_of_unlike_sites_e": {"Ag1": 0.28, "Ag2": 0.36, "Se1": -0.43, "Se2": -0.46, "Se3": -0.46, "Se4": -0.45, "Se5": -0.43, "Se6": -0.41}, "mean_basin_volumes_Å3": {"Tl": 30.5, "Ag": 21.3, "P": 14.8, "Se": 29.0}}, "ground_state": {"method": "r²SCAN+rVV10", "program": "our DFT code", "energy_above_hull_meV_per_atom": 0, "magnetic_order": "none"}, "run_times": {"this_property": ["Our DFT code, r²SCAN+rVV10 single point with Bader charges (48 atoms, 36 k-points): 1.9 min on 16 vCPUs (Intel Xeon)."]}}